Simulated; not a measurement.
{"formula": "RbIrF5", "space_group": "C2/c", "property": "Mössbauer parameters", "of": {"nucleus": "193Ir"}, "method": {"name": "r²SCAN", "program": "dft", "known_error": "These runs use the DFT code's usual PAW data, as the ground state did."}, "notes": ["The hyperfine field rests on the calculated magnetic order, leaves out its orbital and dipolar parts, which can be as large, and isn't given as a value. It has hardly been tested at this nucleus, and may be several times off.", "Spin–orbit coupling is left out, which can move the gradients at and beside Ir. In our tests it moved some heavy elements' by next to nothing, and Bi's in Bi₂Se₃ by over half.", "The gradients are those of the magnetic state, whose order, uneven filling of the orbitals or slight distortion can give a site a gradient or an asymmetry that the structure's symmetry forbids.", "The gradient at Ir depends on how its open d shell is filled, which spin–orbit coupling, left out here, can change. In our tests on four salts of Fe with nearly degenerate d orbitals, the splittings were mostly 1.6 to 3 times too large.", "The remaining notes are on the crystal's structure and ground state.", "The magnetic orders were compared without spin–orbit coupling, which is strong on Ir, and can change which is lowest.", "r²SCAN can choose the wrong magnetic order, or give one to a crystal that really has none."], "caution": "The crystal's structure or ground state is in some doubt; see the notes after the results.", "values": {"sites": {"Ir": {"isomer_shift_mm_per_s": -1.85, "quadrupole_splitting_mm_per_s": -1.81, "Vzz_1e21_V_per_m2": -11.5, "asymmetry": 0.3, "Vzz_axis": "at 84° to its shortest bond (to F)", "contact_hyperfine_field_T": null}}}, "structure": {"cell": {"a": 7.877, "b": 7.886, "c": 7.488, "beta": 93.87}, "sites": [["Rb", "4e", 0, 0.4656, 0.25], ["Ir", "4a", 0, 0, 0], ["F", "4e", 0, 0.0933, 0.25], ["F", "8f", 0.0652, 0.2265, 0.5675], ["F", "8f", 0.2356, 0.0583, 0.9906]], "relaxed_in": "r²SCAN", "starting_structure": "a calculated one from the Alexandria database"}, "ground_state": {"method": "r²SCAN", "program": "dft", "energy_above_hull_meV_per_atom": 13, "magnetic_order": "antiferromagnetic"}, "notes_on_the_results": {"notes": ["The parameters are for atoms at rest. Velocities are for the γ ray of 73 keV. The splitting has the sign of eQVzz, for the ground level's tabulated quadrupole moment Q of +751 mb (Stone, IAEA, INDC(NDS)-0833, 2021).", "At Ir the calculation gives a contact hyperfine field of size 42.0 T.", "By Löwdin's projections in the DFT code, Ir's d orbitals hold 6.72 electrons, and dxy + dx²−y² − (dxz + dyz)/2 − dz² is −0.56, with z along the axis of Vzz. These counts move charge from anions to cations, so they compare only between sites with like neighbours, and to about 0.03 electron. A positive imbalance makes Vzz more positive, but uneven p orbitals, which aren't counted, often outweigh it.", "The isomer shift is against Ir metal, from the density at the nucleus by a straight line that is fitted to the measured shifts of 7 sites. So few sites make the known error itself unsure, and five of them are complex ions, which we calculated in salts of our own choice.", "The remaining notes are on the crystal's structure and ground state.", "The crystal lies 13 meV per atom above another structure of this formula, one built by analogy in space group P2_12_12_1.", "Without a U, the gap in r²SCAN of a compound with moments on an open d shell can be several times too narrow.", "We don't give the band gap with spin–orbit coupling, which is in doubt."]}, "run_times": {"this_property": ["r²SCAN single point with electric field gradients (28 atoms, 96 k-points, spin-polarised): 24 s on 16 vCPUs (Intel Xeon).", "r²SCAN single point (28 atoms, 96 k-points, spin-polarised): 50 s on 16 vCPUs (Intel Xeon).", "Together these used 20 vCPU-minutes."]}}